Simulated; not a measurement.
{"formula": "CsSnCl3", "space_group": "Pm-3m", "property": "relaxed structure and ground state", "method": {"name": "BEEF-vdW", "program": "VASP 6.6.1", "in_general": "The crystal is relaxed with density functional theory in VASP, a plane-wave PAW code, using BEEF-vdW, a nonlocal van der Waals functional that was trained on molecules, solids and surfaces, with spin. DFT starts from a learned potential's guess (PET-MAD or PET-OMat) where that lies near the starting structure, and from the starting structure too where the guess goes far. A few collinear magnetic orders are tried wherever a moment survives, and the relaxation keeps the starting symmetry unless such an order lowers it. All this is at 0 K, for perfectly ordered crystals, without zero-point energy, spin–orbit coupling or a Hubbard U. VASP gives the energies, forces and stresses, and our own optimiser moves the atoms and the cell, with the stress corrected for the finite cutoff."}, "structure": {"cell": {"a": 5.686}, "sites": [["Cs", "1a", 0, 0, 0], ["Sn", "1b", 0.5, 0.5, 0.5], ["Cl", "3c", 0, 0.5, 0.5]], "relaxed_in": "BEEF-vdW", "starting_structure": "a calculated one from the Materials Project", "before_relaxation": {"space_group": "Pm-3m", "cell": {"a": 5.565}, "sites": [["Cs", "1a", 0, 0, 0], ["Sn", "1b", 0.5, 0.5, 0.5], ["Cl", "3c", 0, 0.5, 0.5]]}}, "values": {"volume_Å3_per_atom": 36.77, "density_g_per_cm3": 3.23, "formation_energy_eV_per_atom": -1.63, "band_gap_eV": 1.37, "least_direct_gap_eV": 1.37, "magnetic_order": "none"}, "notes_on_the_results": {"notes": ["Relaxed CsSnCl₃: space group Pm-3m, 5 atoms in the primitive cell, 36.77 Å³ per atom, 3.23 g/cm³", "Neighbours: Cs has 12 Cl at 4.02 Å [CsCl₁₂ cuboctahedron]. Sn has 6 Cl at 2.84 Å [SnCl₆ octahedron]. Cl has 2 Sn at 2.84 Å (180° apart) and 4 Cs at 4.02 Å.", "Formation energy: −1.630 eV per atom, from bcc Cs (space group Im-3m), grey Sn (space group Fd-3m) and Cl₂ molecules.", "Magnetism: no moments survive from a start with parallel spins.", "Band gap (BEEF-vdW): 1.37 eV, direct, at R."]}, "run_times": {"this_calculation": ["VASP, BEEF-vdW single point (5 atoms, 32 k-points, spin-polarised, light settings): 29 s on 16 vCPUs (AMD EPYC).", "The learned potential PET-OMat, finite-difference Hessian to precondition DFT's relaxation, 2 runs (5 atoms): 9 to 13 s each on 4 vCPUs (AMD EPYC).", "VASP, BEEF-vdW relaxation, 2 runs (5 atoms, 3 steps): 61 s (32 k-points) and 71 s (108 k-points) on 16 vCPUs (Intel Xeon).", "VASP, BEEF-vdW single point with band energies (5 atoms, 54 k-points, bands at 31 k-points): 45 s on 16 vCPUs (Intel Xeon).", "Together these used 56 vCPU-minutes."]}}